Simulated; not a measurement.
{"material": "amorphous SiO₂/largely crystalline HfO₂ with an oxide layer of 75% Be and 25% Sc", "family": "dipole layers between amorphous silica and largely crystalline hafnia", "design": {"dopant": "Sc", "codopant": "Be", "share": 75}, "added_cations_1e14_per_cm2": {"Be": 5.44, "Sc": 1.81}, "method": "Learned potentials made this structure. NEP89 quenched the two films, and PET-MAD relaxed them, and then, with every mass set to 25 u, melted the middle of the stack at 5000 K, held it at 3200 K for 4.5 ps, cooled it to 1400 K in 9 ps and then to 100 K, and relaxed it. r²SCAN at 500 eV (PAW, Γ point, dipole correction) then relaxed it for up to 12 steps, towards 0.12 eV/Å. Atoms tagged 0 stayed where the potentials put them, and those tagged 2 moved as one body. The undoped stacks' and crystalline oxides' values were calculated beforehand in the DFT code, with the same PAW files. A threshold shift is the vacuum step of a blank, which is the same stack with a layer of HfO₂, less this stack's.", "check_against_measurements": "This method missed its check: for six elements, differences between mean shifts were 0.32 V off, where 0.25 was allowed and predicting no change gives 0.44. That supports a large change's direction, and not its size. The other quantities are unchecked. No measured shift was compared for Be. Measured with Sc alone, in other stacks: −0.05 V for a whole film of its oxide, with fixed charge taken out (Adachi et al., ECS Transactions 11(4), 157, 2007).", "limits": "There is no silicon channel, gate metal or fixed charge, and the layer was put at the interface by hand. The potentials have no explicit long-range electrostatics. PET-MAD's energies favour large dipoles more than r²SCAN's do, so it probably exaggerates differences between layers. The slab's free faces can set its gap. The melt's height is fixed by an assumed volume for each oxide, which the added thickness mostly repeats.", "note": "This is one small glass. Its step scatters from glass to glass by 0.6 to 1.2 V, depending on the layer, so only the mean of many is a prediction. A state's shares are as the DFT code divides it among the atoms, and another division would give other shares.", "zero_of_the_shifts": "The blank only adds HfO₂ to HfO₂, which should shift nothing, yet its vacuum step lies 0.26 ± 0.05 V from that of the stack with no layer, for an unknown cause. So the zero of these shifts is unsure by about that much, and those from the blank were mostly more negative than the measured ones.", "threshold_shift_of_all_cells_V": {"mean": 0.051, "standard_error": 0.065, "cells": 128, "mean_from_the_stack_with_no_layer": 0.316}, "r2SCAN": {"vacuum_step_hafnia_less_silica_eV": -2.93, "slab_gap_eV": 3.647, "highest_filled_state_shares": {"O": 0.94, "Si": 0.04, "Hf": 0.0, "Be": 0.02, "Sc": 0.0}, "lowest_empty_state_shares": {"O": 0.39, "Si": 0.0, "Hf": 0.61, "Be": 0.0, "Sc": 0.0}, "threshold_shift_V": 1.25, "largest_force_left_eV_per_angstrom": 0.057, "dopants": {"Be": {"effective_coordination_number": 3.49, "oxygen_bond_angstrom": 1.606, "share_of_its_oxygens_on_Si": 0.35, "share_of_its_oxygens_on_Hf": 0.85}, "Sc": {"effective_coordination_number": 5.03, "oxygen_bond_angstrom": 2.089, "share_of_its_oxygens_on_Si": 0.3, "share_of_its_oxygens_on_Hf": 0.8}}, "Si_O_Si_bridges": 42, "oxygens_on_one_Si": 12, "O_O_bonds": 0}, "structure_from_the_learned_potentials": {"cell_angstrom": [10.5, 10.5, 28.0], "elements": "O O Si O O Si O Si Si O O O Si O O O O O O O O O O Si O O O O O Si Si O Si Si O O O O Si O O O O Si Si O Si Si Si O O Si Si O Si O O O Si O O O Si O Si O O Si O O O Si O O Hf O O O Hf O Hf O O O O O O Hf O O Hf O O O O O Hf O Hf O Hf O Hf O Hf Hf O Hf Hf Hf O Hf O O Hf O O Hf O Hf O Hf O O O O O O O O Hf Hf O Hf O O O O Hf O Hf O O O O O O Be Be O Sc Sc O Be Be O Be O O O Be", "tags": "10111001000001111011110001100110010111100010001010000010110100100001101012122121121112211211112112221122221222212121212211221221111211122221121211111111111111111", "positions_angstrom": [[7.03, 7.699, 11.589], [4.267, 9.809, 8.803], [1.822, 2.531, 10.416], [8.343, 9.444, 16.729], [0.294, 9.666, 12.475], [1.011, 0.326, 6.756], [6.202, 9.382, 6.883], [5.594, 2.024, 12.084], [4.406, 6.244, 7.224], [1.91, 1.123, 5.654], [3.037, 5.492, 7.615], [6.726, 3.792, 5.195], [10.164, 8.204, 6.643], [1.223, 6.64, 9.945], [10.41, 3.084, 13.374], [2.412, 3.054, 11.857], [8.57, 3.231, 11.66], [7.624, 4.59, 7.613], [2.296, 9.532, 10.648], [6.354, 2.229, 13.537], [0.395, 1.958, 10.781], [2.856, 1.399, 9.855], [8.337, 10.475, 7.873], [10.288, 6.881, 9.184], [7.386, 8.302, 8.922], [1.866, 3.799, 9.357], [4.471, 0.927, 12.381], [5.408, 3.419, 7.477], [9.9, 5.67, 8.178], [1.821, 9.238, 12.184], [4.117, 0.159, 13.782], [10.489, 1.35, 7.461], [3.357, 1.663, 6.181], [1.679, 6.297, 11.456], [8.288, 2.269, 6.541], [0.483, 5.374, 12.06], [3.116, 5.529, 11.643], [3.71, 4.222, 13.927], [8.001, 8.195, 10.426], [9.252, 4.658, 5.691], [2.946, 2.609, 7.462], [0.332, 9.541, 6.03], [2.746, 9.89, 13.363], [2.288, 4.052, 7.79], [7.985, 3.82, 6.223], [8.599, 2.178, 9.177], [7.707, 2.735, 10.397], [4.647, 9.438, 7.262], [2.812, 10.369, 9.346], [0.233, 6.815, 6.008], [1.908, 10.267, 7.98], [6.268, 4.406, 8.466], [8.918, 1.454, 7.779], [4.84, 5.424, 5.859], [10.484, 4.705, 13.427], [10.433, 8.205, 8.257], [1.884, 7.623, 12.358], [6.713, 3.926, 9.903], [7.622, 9.087, 7.536], [9.185, 7.075, 10.323], [4.16, 0.255, 6.409], [5.475, 5.844, 8.433], [9.227, 10.057, 12.352], [4.175, 7.852, 7.015], [10.364, 5.351, 6.646], [8.543, 8.26, 6.483], [1.026, 4.237, 6.789], [3.539, 4.1, 12.275], [9.598, 7.252, 15.754], [4.233, 2.712, 5.265], [6.628, 1.61, 10.932], [5.255, 3.833, 5.88], [8.605, 1.543, 15.454], [6.685, 0.742, 22.745], [6.674, 2.506, 18.675], [6.688, 4.241, 22.755], [1.434, 0.74, 22.745], [8.003, 0.872, 18.464], [2.729, 9.482, 22.376], [3.685, 6.181, 18.241], [7.252, 6.013, 18.774], [9.455, 2.49, 20.986], [0.845, 7.722, 19.073], [8.061, 4.044, 18.598], [3.311, 9.08, 17.774], [9.127, 7.742, 22.797], [6.733, 5.988, 20.793], [2.841, 5.481, 15.418], [10.338, 2.62, 17.4], [6.73, 9.492, 20.788], [1.742, 5.856, 18.749], [0.271, 9.656, 16.95], [5.332, 9.717, 14.234], [6.498, 6.366, 16.96], [6.734, 2.498, 20.791], [6.946, 4.039, 15.178], [8.338, 2.795, 13.917], [1.482, 5.986, 20.793], [2.732, 2.486, 22.379], [6.686, 7.743, 22.746], [7.142, 9.34, 18.616], [5.728, 7.746, 19.122], [7.981, 9.488, 22.372], [4.202, 9.484, 20.986], [0.068, 0.74, 21.272], [7.982, 2.488, 22.376], [4.087, 4.276, 16.477], [7.982, 5.989, 22.378], [2.731, 5.984, 22.381], [0.067, 7.739, 21.272], [3.875, 7.736, 22.803], [5.162, 3.051, 15.238], [3.88, 4.234, 22.805], [5.676, 2.124, 16.952], [5.316, 7.736, 21.275], [7.042, 7.382, 14.413], [4.204, 5.986, 20.992], [9.449, 0.811, 17.077], [1.434, 7.736, 22.748], [0.071, 4.239, 21.276], [2.755, 3.963, 18.687], [1.511, 9.571, 18.559], [9.126, 0.736, 22.797], [9.453, 9.49, 20.98], [1.409, 5.996, 16.816], [3.874, 0.731, 22.799], [1.484, 2.496, 20.792], [3.849, 7.095, 15.506], [5.479, 4.238, 19.05], [0.284, 0.683, 19.154], [4.645, 7.636, 17.252], [5.321, 4.238, 21.279], [8.914, 4.956, 13.865], [1.394, 2.502, 18.699], [0.9, 5.301, 14.625], [4.207, 2.488, 20.992], [1.48, 9.487, 20.789], [9.13, 4.237, 22.799], [5.316, 0.736, 21.273], [8.279, 7.695, 18.834], [7.914, 5.888, 15.458], [1.437, 4.238, 22.754], [5.472, 0.722, 19.129], [9.454, 5.989, 20.989], [0.233, 4.387, 19.114], [8.701, 9.618, 10.874], [4.02, 1.254, 15.047], [9.658, 8.576, 16.479], [7.424, 7.945, 12.998], [2.584, 1.046, 18.015], [7.007, 9.305, 15.092], [4.379, 0.474, 17.36], [9.084, 1.116, 12.709], [9.97, 2.293, 11.937], [0.024, 5.978, 16.059], [8.276, 9.251, 13.427], [9.558, 4.04, 17.889], [5.826, 9.39, 17.004], [9.358, 5.068, 16.715], [4.949, 3.49, 11.782], [4.13, 4.567, 18.156]]}, "structure_after_r2SCAN": {"cell_angstrom": [10.5, 10.5, 28.0], "elements": "O O Si O O Si O Si Si O O O Si O O O O O O O O O O Si O O O O O Si Si O Si Si O O O O Si O O O O Si Si O Si Si Si O O Si Si O Si O O O Si O O O Si O Si O O Si O O O Si O O Hf O O O Hf O Hf O O O O O O Hf O O Hf O O O O O Hf O Hf O Hf O Hf O Hf Hf O Hf Hf Hf O Hf O O Hf O O Hf O Hf O Hf O O O O O O O O Hf Hf O Hf O O O O Hf O Hf O O O O O O Be Be O Sc Sc O Be Be O Be O O O Be", "tags": "10111001000001111011110001100110010111100010001010000010110100100001101012122121121112211211112112221122221222212121212211221221111211122221121211111111111111111", "positions_angstrom": [[7.0, 7.642, 11.549], [4.267, 9.809, 8.803], [1.777, 2.5, 10.381], [8.386, 9.302, 16.624], [0.296, 9.628, 12.444], [1.011, 0.326, 6.756], [6.202, 9.382, 6.883], [5.534, 1.936, 11.957], [4.406, 6.244, 7.224], [1.91, 1.123, 5.654], [3.037, 5.492, 7.615], [6.726, 3.792, 5.195], [10.164, 8.204, 6.643], [1.242, 6.631, 9.891], [10.378, 2.989, 13.295], [2.334, 3.021, 11.842], [8.508, 3.149, 11.651], [7.624, 4.59, 7.613], [2.289, 9.482, 10.62], [6.3, 2.159, 13.409], [0.348, 1.916, 10.717], [2.84, 1.379, 9.859], [8.337, 10.475, 7.873], [10.288, 6.881, 9.184], [7.386, 8.302, 8.922], [1.853, 3.787, 9.354], [4.434, 0.822, 12.269], [5.408, 3.419, 7.477], [9.9, 5.67, 8.178], [1.807, 9.16, 12.139], [4.108, 0.07, 13.68], [10.489, 1.35, 7.461], [3.357, 1.663, 6.181], [1.676, 6.239, 11.386], [8.288, 2.269, 6.541], [0.48, 5.282, 11.947], [3.117, 5.483, 11.565], [3.735, 4.148, 13.813], [7.987, 8.152, 10.409], [9.252, 4.658, 5.691], [2.946, 2.609, 7.462], [0.332, 9.541, 6.03], [2.739, 9.78, 13.329], [2.288, 4.052, 7.79], [7.985, 3.82, 6.223], [8.599, 2.178, 9.177], [7.664, 2.701, 10.358], [4.647, 9.438, 7.262], [2.809, 10.352, 9.338], [0.233, 6.815, 6.008], [1.908, 10.267, 7.98], [6.268, 4.406, 8.466], [8.918, 1.454, 7.779], [4.84, 5.424, 5.859], [10.472, 4.606, 13.303], [10.433, 8.205, 8.257], [1.834, 7.547, 12.324], [6.709, 3.931, 9.906], [7.622, 9.087, 7.536], [9.197, 7.056, 10.335], [4.16, 0.255, 6.409], [5.475, 5.844, 8.433], [9.227, 9.985, 12.308], [4.175, 7.852, 7.015], [10.364, 5.351, 6.646], [8.543, 8.26, 6.483], [1.026, 4.237, 6.789], [3.513, 4.039, 12.17], [9.614, 7.152, 15.562], [4.233, 2.712, 5.265], [6.587, 1.545, 10.818], [5.255, 3.833, 5.88], [8.527, 1.405, 15.362], [6.707, 0.606, 22.56], [6.686, 2.364, 18.494], [6.71, 4.106, 22.57], [1.456, 0.604, 22.561], [8.018, 0.739, 18.326], [2.751, 9.346, 22.192], [3.685, 6.067, 18.091], [7.306, 5.856, 18.604], [9.477, 2.354, 20.801], [0.847, 7.604, 18.909], [8.084, 3.874, 18.426], [3.333, 8.95, 17.589], [9.148, 7.606, 22.613], [6.755, 5.852, 20.608], [2.848, 5.392, 15.273], [10.361, 2.501, 17.207], [6.752, 9.356, 20.603], [1.742, 5.736, 18.563], [0.314, 9.537, 16.743], [5.35, 9.665, 14.133], [6.503, 6.222, 16.83], [6.756, 2.362, 20.606], [6.94, 3.943, 15.058], [8.293, 2.715, 13.82], [1.504, 5.85, 20.608], [2.754, 2.35, 22.194], [6.708, 7.607, 22.562], [7.176, 9.197, 18.465], [5.752, 7.615, 18.958], [8.003, 9.352, 22.187], [4.224, 9.348, 20.801], [0.09, 0.604, 21.087], [8.004, 2.352, 22.191], [4.065, 4.173, 16.341], [8.004, 5.853, 22.194], [2.752, 5.848, 22.196], [0.089, 7.603, 21.088], [3.897, 7.6, 22.619], [5.148, 2.958, 15.102], [3.902, 4.098, 22.62], [5.686, 1.997, 16.786], [5.338, 7.6, 21.091], [7.001, 7.324, 14.355], [4.226, 5.85, 20.808], [9.465, 0.684, 16.936], [1.455, 7.6, 22.564], [0.092, 4.103, 21.091], [2.755, 3.84, 18.52], [1.534, 9.44, 18.355], [9.148, 0.6, 22.612], [9.475, 9.354, 20.795], [1.409, 5.96, 16.652], [3.896, 0.595, 22.614], [1.506, 2.36, 20.607], [3.89, 6.975, 15.351], [5.484, 4.104, 18.878], [0.29, 0.549, 18.962], [4.679, 7.499, 17.096], [5.343, 4.102, 21.095], [8.906, 4.891, 13.737], [1.416, 2.368, 18.512], [0.896, 5.173, 14.507], [4.228, 2.352, 20.807], [1.502, 9.351, 20.605], [9.152, 4.101, 22.614], [5.338, 0.6, 21.089], [8.306, 7.548, 18.698], [7.915, 5.81, 15.303], [1.459, 4.103, 22.569], [5.48, 0.59, 18.956], [9.476, 5.853, 20.804], [0.238, 4.254, 18.936], [8.682, 9.575, 10.843], [3.994, 1.172, 14.932], [9.696, 8.467, 16.292], [7.395, 7.881, 12.949], [2.608, 0.904, 17.872], [7.027, 9.277, 15.002], [4.398, 0.339, 17.176], [9.043, 1.037, 12.657], [9.926, 2.208, 11.878], [0.028, 5.886, 15.89], [8.306, 9.145, 13.378], [9.578, 3.914, 17.717], [5.862, 9.259, 16.86], [9.357, 5.0, 16.599], [4.877, 3.385, 11.629], [4.131, 4.449, 17.996]]}, "run_times": ["melt and quench of 2 cells with the learned potential PET-MAD, 64 runs (161 atoms): 1,920 to 4,810 s each on 4 vCPUs (AMD EPYC, Intel Xeon).", "r²SCAN relaxation, 128 runs (161 atoms): 111 to 1,269 s each on 16 vCPUs (AMD EPYC, Intel Xeon).", "HSE06 single point, 4 runs (161 atoms): 605 to 812 s each on 16 vCPUs (AMD EPYC, Intel Xeon)."]}